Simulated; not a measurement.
{"formula": "Mg2HfS4", "space_group": "P4_122", "property": "orbital make-up of the electronic states", "method": {"name": "r²SCAN, with Löwdin's projections of the states", "program": "our DFT code", "known_error": "In our tests on 61 crystals, our DFT code and VASP agreed within 0.05 eV on a centre and 1 point on a share nine times in ten, but another choice of orbitals often changes a share by 10 to 60% of itself, and typically moves a centre by 0.1 eV, or by 0.3 for an early metal's d and 0.7 for a metal's p."}, "notes": ["Our DFT code projects the states on free atoms' orbitals, made orthogonal by Löwdin's method, and our own script averages over energy, so counts and shares are approximate.", "A shell's centre is the mean energy of the middle 80% of its filled states, over all its element's atoms, and its marks are the means around their 10% and 90% points. Its count includes its share of the bonds, so a formally empty shell has one too.", "Energies are from the valence-band top, and states are counted down to −17 eV. A shell may have gaps between its marks, so its centre is a mean and needn't be a level. Weight in a distant band can pull a mark far out, and the centre too.", "The shares of the highest filled and the lowest empty state are means over any states that are degenerate with them. Those within 0.3 eV can differ, since a flatter band nearby can outweigh that state.", "The rest of the states lies in shells that aren't named, such as most elements' outer s, or in no orbital, as between the atoms. Most metals' empty p shells aren't projected on, so their neighbours' counts and shares take in part of that weight.", "These states are calculated without spin–orbit coupling, which would split Hf 5d.", "The remaining notes are on the crystal's structure and ground state.", "The gap in r²SCAN is typically 20 to 30% too narrow, by our tests."], "structure": {"cell": {"a": 7.537, "c": 10.571}, "sites": [["Mg", "4a", 0, 0.2467, 0], ["Mg", "4c", 0.2493, 0.2493, 0.375], ["Hf", "4b", 0.5, 0.238, 0], ["S", "8d", 0.0178, 0.2537, 0.7546], ["S", "8d", 0.2569, 0.4846, 0.9907]], "relaxed_in": "r²SCAN", "starting_structure": "a calculated one from the Alexandria database"}, "values": {"filled_shells": {"Hf 5d": {"electrons_per_atom": 2.5, "centre_eV": null, "lower_mark_eV": null, "upper_mark_eV": -1.3}, "S 3p": {"electrons_per_atom": 5.1, "centre_eV": -1.94, "lower_mark_eV": -3.7, "upper_mark_eV": -0.5}}, "shares_within_0.3_eV_of_the_valence_band_top_percent": {"S 3p": 97, "Hf 5d": 1, "the rest": 2}, "shares_within_0.3_eV_of_the_conduction_band_bottom_percent": {"Hf 5d": 68, "S 3p": 8, "the rest": 23}, "shares_of_the_highest_filled_state_percent": {"S 3p": 98, "the rest": 2}, "shares_of_the_lowest_empty_state_percent": {"Hf 5d": 68, "S 3p": 6, "the rest": 27}}, "ground_state": {"method": "r²SCAN", "program": "our DFT code", "energy_above_hull_meV_per_atom": 17, "magnetic_order": "none"}, "notes_on_the_results": {"notes": ["Part of Hf 5d lies far down, among the s bands, which pull its lower mark down to −11.6 eV, and can pull its centre too, which comes out at −3.57 eV, so neither is given as a value."]}, "run_times": {"this_property": ["Our DFT code, r²SCAN single point with density of states (28 atoms, 48 k-points, 384-point k-mesh for the density of states): 1.7 min on 16 vCPUs (AMD EPYC)."]}}